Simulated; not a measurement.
{"formula": "Ga4GeSb2Te", "space_group": "I-42m", "property": "point defect", "of": {"defect": "Mg on Ga's site"}, "method": {"name": "DD-RSH-CAM supercell at one k-point, with the atoms held where r²SCAN+rVV10 left them after a search in PBEsol, and corrected for its size", "program": "VASP 6.6.1, with our DFT code for the band gap and the permittivities, and pydefect 0.10.1 for the correction", "known_error": "Four deep acceptors' levels were 0.4 to 1.2 eV deeper than measured."}, "notes": ["Charges from +1 to −1 were calculated, in a supercell of 48 atoms whose images lie 11.3 Å apart. There, at one mean-value k-point, away from Γ, VASP relaxed eight defect structures with PBEsol, and then, with r²SCAN+rVV10, the best at each charge that the defect held. A relaxation stops, often at its first step in the second functional, once it is predicted to gain under 4 meV more in the first or 8 meV in the second, and that gain is counted. One that runs out of steps may have up to 50 meV left. The size correction (after Kumagai and Oba) uses a static permittivity of 16.1 to 16.5 by axis.", "Only the nearest neighbours are listed, so longer bonds may be left out.", "A shallow level's depth isn't the hybrid's own, since the model takes its mass and permittivity from the study in r²SCAN.", "The remaining notes are on the crystal's structure and ground state.", "The ground state's two gaps alone don't show whether spin–orbit coupling has inverted the bands.", "Without spin–orbit coupling, a narrow gap in r²SCAN+rVV10 of a compound of Sb, Te, Hg or Tl can be too wide as well as too narrow.", "With spin–orbit coupling a gap in r²SCAN+rVV10 is usually too narrow, unless the bands are inverted, so it needn't be nearer the real one than the gap without."], "values": {"host_band_gap_eV": 0.92, "stable_charges": [0, -1], "transition_levels": [{"charges": "0/-1", "above_valence_band_eV": 0.01, "below_conduction_band_eV": 0.91, "kind": "shallow acceptor"}]}, "structure": {"cell": {"a": 6.022, "c": 12.047}, "sites": [["Ga", "8i", 0.228, 0.228, 0.1223], ["Ge", "2a", 0, 0, 0], ["Sb", "4d", 0, 0.5, 0.25], ["Te", "2b", 0, 0, 0.5]], "relaxed_in": "r²SCAN+rVV10", "starting_structure": "a calculated one, made by putting other elements into a structure from the Materials Project or the Crystallography Open Database and relaxing it with the learned potential PET-OMat"}, "ground_state": {"method": "r²SCAN+rVV10", "program": "our DFT code", "energy_above_hull_meV_per_atom": 5, "magnetic_order": "none"}, "notes_on_the_results": {"notes": ["VASP then ran DD-RSH-CAM on two of the defect's structures and on the perfect cell, with the atoms held. Those are the states that were stable in r²SCAN or might become so, and the hybrid hasn't tested any other charge. The valence-band top is the perfect cell's highest level, moved by r²SCAN's step from its k-point to the true top, and the gap of 0.9 eV is DD-RSH-CAM's by our DFT code. These values leave out spin–orbit coupling, which narrows the ground state's gap by 0.19 eV. DD-RSH-CAM's share of exact exchange falls from 100% at short range to 7% at long range, which is the inverse of the crystal's electronic permittivity, and is half way between at 0.4 Å.", "As the Fermi level rises through the gap, the defect's charge goes from 0 to −1. (0/−1) is shallow: no deeper state of its hole was found, and a hydrogen-like model with a calculated band mass of 0.26 free-electron masses binds it by roughly 0.013 eV. No positive state was found to be stable in the gap.", "Counting from the valence-band top, the study from r²SCAN+rVV10's energies, in HSE06's gap of 0.9 eV, has (0/−1) shallow, about 0.013 eV from the valence-band top by a hydrogen-like model.", "At a charge of −1, it has 1 Ge at 2.54 Å, 2 Sb at 2.71 Å and 1 Te at 2.78 Å, where Ga had 1 Ge at 2.44 Å, 2 Sb at 2.63 Å and 1 Te at 2.75 Å."]}, "run_times": {"this_property": ["Our DFT code, r²SCAN DFPT permittivity and Born charges with their ground state (8 atoms, 200 k-points, further k-points of its own for the field's response): 1.9 min on 4 vCPUs (AMD EPYC 9R05).", "Our DFT code, RPA@r²SCAN dielectric matrix at one q-point with its ground state (8 atoms, 4 k-points, 911 empty bands, 150 eV screening cutoff): 13 s on 16 vCPUs (AMD EPYC).", "Our DFT code, DD-RSH-CAM single point (8 atoms, 75 k-points): 29 s on 16 vCPUs (AMD EPYC).", "Our DFT code, DD-RSH-CAM's screened stand-in single point with band energies (8 atoms, 75 k-points, bands at 2 k-points): 46 s on 16 vCPUs (AMD EPYC).", "Our DFT code, r²SCAN single point, 2 runs (8 atoms): 8 s (75 k-points) and 9 s (200 k-points) on 4 vCPUs (Intel Xeon).", "Our DFT code, r²SCAN single point with band energies, 3 runs (8 atoms, 5×5×5 k-mesh): from 9 s (bands at 4 k-points) to 20 s (bands at 70 k-points) on 4 vCPUs (Intel Xeon), summing to 39 s.", "Our DFT code, HSE06 single point with band energies (8 atoms, 75 k-points, bands at 1 k-point): 53 s on 16 vCPUs (AMD EPYC).", "Our DFT code, r²SCAN DFPT Γ-point phonons, permittivity and Born charges with their ground state (8 atoms, 200 k-points, further k-points of its own for the field's response): 2.4 min on 16 vCPUs (Intel Xeon).", "pydefect, finite-size charge corrections, 8 runs: 2 s each on 4 vCPUs (AMD EPYC), summing to 16 s.", "Its runs, timed or not, include those on the perfect crystal, and the semilocal search for the defect's structures."]}}